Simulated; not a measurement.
{"formula": "HgV2Se4", "space_group": "C2/m", "property": "altermagnetism and spin splitting", "method": {"name": "r²SCAN+rVV10", "program": "dft", "known_error": "Its classing of a given order agreed with a second analysis for all 137 antiferromagnets in our tests, so it is as sure as the calculated order and structure."}, "notes": ["These values belong to the calculated collinear order, which may well not be the real one, and another order would have others.", "The values leave out spin–orbit coupling.", "The remaining notes are on the crystal's structure and ground state.", "Without a U, r²SCAN+rVV10 can turn an insulating sulfide or selenide with moments into a metal, as r²SCAN did GaV₄S₈ in our tests, though most such metals had no gap in HSE06 either.", "r²SCAN+rVV10 can give a metal moments that are too large, or that the real one lacks, and can choose the wrong order."], "caution": "The crystal's structure or ground state is in some doubt; see the notes after the results.", "structure": {"cell": {"a": 18.458, "b": 3.362, "c": 5.974, "beta": 108.69}, "sites": [["Hg", "2a", 0, 0, 0], ["V", "4i", 0.2477, 0, 0.2304], ["Se", "4i", 0.1591, 0, 0.8232], ["Se", "4i", 0.3346, 0, 0.6647]], "relaxed_in": "r²SCAN+rVV10", "starting_structure": "a calculated one from the Alexandria database"}, "values": {"is_altermagnet": false, "largest_spin_moment_within_a_sphere_μB": 1.26}, "ground_state": {"method": "r²SCAN+rVV10", "program": "dft", "energy_above_hull_meV_per_atom": 135, "magnetic_order": "antiferromagnetic", "kind_of_order_is_decided_in_this_method": false}, "notes_on_the_results": {"notes": ["In the calculated order, spins are parallel out to 6.85 Å, and opposed in all of the V–V pairs at 8.66 Å and in all at 8.83 Å. The real crystal's pattern can be another.", "It isn't an altermagnet, since a translation takes one spin's atoms to the other's, which makes the two spins' bands the same at every k-point. None of the orders that were searched is one.", "The remaining notes are on the crystal's structure and ground state.", "Another structure of this formula, one built by analogy with a form of HgCr₂Se₄, in space group I4_1/amd, lies 76 meV per atom below the crystal.", "The magnetic order is undecided, since the lowest states are too close to rank with confidence."]}}